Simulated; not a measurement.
{"formula": "MgZnSe2", "space_group": "Pmn2_1", "property": "point defect", "of": {"defect": "Al on Zn's site"}, "method": {"name": "r²SCAN+rVV10 supercell at one k-point, searched from several starting structures in PBEsol, corrected for its size, and set against HSE06's band edges", "program": "VASP 6.6.1, with our DFT code for the band edges and the permittivity, and pydefect 0.10.1 for the correction", "known_error": "Twenty donors' levels were 0.15 eV from measured ones on average, but the seven deeper than 0.1 eV were 0.4 off and the worst 1.4; formation energies were 0.5 eV off for Schottky and Frenkel pairs, nearly all in halides, and a like calculation of neutral oxygen vacancies was 0.8 eV off."}, "notes": ["Charges from +1 to −1 were calculated, in a supercell of 48 atoms whose images lie 10.0 Å apart. There, at one mean-value k-point, away from Γ, VASP relaxed twelve defect structures with PBEsol, and then, with r²SCAN+rVV10, the best at each charge that the defect held. A relaxation stops, often at its first step in the second functional, once it is predicted to gain under 4 meV more in the first or 8 meV in the second, and that gain is counted. One that runs out of steps may have up to 50 meV left. The size correction (after Kumagai and Oba) uses a static permittivity of 7.8 to 8.0 by axis.", "The remaining notes are on the crystal's structure and ground state.", "The gap in r²SCAN+rVV10 is typically 20 to 30% too narrow, by our tests."], "caution": "Some of these results are doubtful; see the notes after them.", "values": {"host_band_gap_eV": 2.98, "stable_charges": [1, 0], "transition_levels": [{"charges": "+1/0", "above_valence_band_eV": 2.94, "below_conduction_band_eV": 0.04, "kind": "shallow donor"}], "formation_energy_with_fermi_level_at_valence_band_top_eV": {"+1": -1.83, "0": 1.11, "-1": 4.5}, "formation_energy_with_fermi_level_in_mid_gap_eV": -0.34, "growth_for_these_energies": {"favours_the_defect": "most", "chemical_potentials_from_elements_at_0_K_eV": {"Al": -0.1, "Zn": 0.0}, "in_equilibrium_with": ["the phases into which the crystal would decompose, in its place", "elemental Zn", "solid ZnSe from the Materials Project", "solid ZnAl₂Se₄ from the Materials Project"]}}, "structure": {"cell": {"a": 4.08, "b": 8.203, "c": 5.783}, "sites": [["Mg", "2a", 0, 0.1315, 0], ["Zn", "2a", 0, 0.6188, 0.004], ["Se", "2a", 0, 0.3832, 0.264], ["Se", "2a", 0, 0.8679, 0.2374]], "relaxed_in": "r²SCAN+rVV10", "starting_structure": "a calculated one from the Alexandria database"}, "ground_state": {"method": "r²SCAN+rVV10", "program": "our DFT code", "energy_above_hull_meV_per_atom": 25, "magnetic_order": "none"}, "notes_on_the_results": {"notes": ["Aligned by the mean electrostatic potential, HSE06's valence-band top lies 0.34 eV below r²SCAN+rVV10's, and its conduction-band bottom 0.16 eV above r²SCAN+rVV10's, whose gap is 2.48 eV with the supercell's settings. Unless it is said below, a deep level stays put while those edges move, so its depth changes by that edge's shift.", "The level (+1/0) is shallow: no deeper state of its electron was found by a search that began in PBEsol, and a hydrogen-like model with a calculated band mass of 0.18 free-electron masses binds it by roughly 0.039 eV. No negative state was found to be stable in the gap (though the crossing (+1/−1) lies only 0.19 eV inside the conduction band).", "At a charge of +1, it has 4 Se at 2.41 Å, where Zn had 4 Se at 2.46 Å.", "At a charge of −1 it or the atoms near it can rearrange, but the best such structure that was found misses being stable by 0.41 eV where it comes nearest: it has 3 Se at 2.47 to 2.51 Å and 2 Mg at 2.89 Å, where Zn had 4 Se at 2.46 Å (of which 1 Se is now 3.64 Å away), and lies 1.3 Å off the site.", "These energies put the crystal 25 meV per atom above its competing phases of other formulas, which is within the functional's error, so it is taken as level with them, which narrows the chemical potentials' range or fixes them.", "With the Fermi level less than 1.83 eV above the valence-band top its energy is below zero, so it would form until it had pushed the Fermi level back.", "Only the nearest neighbours are listed, so longer bonds may be left out. HSE06 often makes so wide a gap too narrow, by a few tenths of an eV or, in the widest, by over 2 eV, so levels may lie further from one edge or both than is given, and one just inside the true gap may be missed. The edges' error also passes into the formation energies of charged states, and of those with a shallow or localised carrier.", "Another form of this crystal is 1 meV per atom lower, so this one may be unstable to a distortion that this supercell can't hold."]}, "run_times": {"this_property": ["Our DFT code, r²SCAN single point, 2 runs (8 atoms): 10 s (48 k-points) and 13 s (210 k-points) on 4 vCPUs.", "Our DFT code, r²SCAN single point with band energies, 3 runs (8 atoms): from 6 s (48 k-points, bands at 4 k-points) to 13 s (48 k-points, bands at 87 k-points) on 4 vCPUs (AMD EPYC), summing to 26 s.", "Our DFT code, HSE06 single point (8 atoms, 64 k-points): 44 s on 16 vCPUs (Intel Xeon).", "Our DFT code, r²SCAN DFPT Γ-point phonons, permittivity and Born charges with their ground state (8 atoms, 80 k-points, 350-point k-mesh for the density and further k-points of its own for the field's response): 2.2 min on 4 vCPUs (AMD EPYC 9R45).", "pydefect, finite-size charge corrections, 14 runs: 2 to 4 s each on 4 vCPUs (AMD EPYC), summing to 33 s.", "Its runs, timed or not, include those on the perfect crystal, and any on an element, but not those behind its hull of competing phases."]}}